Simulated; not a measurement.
{"formula": "LaAgSn", "space_group": "Pnma", "property": "Bader charges", "method": {"name": "r²SCAN, with Bader's analysis of the density", "program": "our DFT code", "known_error": "In our tests on over 100 crystals, our DFT code's and VASP's mean charges of an element differed by 0.01 e in the median, and by about 0.3 e at most, in perchlorates, where our DFT code's match a calculation with all the electrons."}, "notes": ["A Bader charge is not an oxidation state: in a salt it's usually smaller, and in an alloy it also counts how the atoms share the space.", "Our own script averages the atoms' charges, and gives any maximum of the density on a bond between two like atoms of a non-metal or metalloid to those atoms.", "Electrons between the atoms, as in an electride, count as an atom's unless the density has a maximum there.", "The values leave out spin–orbit coupling."], "caution": "The crystal's structure or ground state is in some doubt; see the notes after the results.", "values": {"mean_charges_e": {"La": 1.49, "Ag": -0.61, "Sn": -0.87}, "mean_basin_volumes_Å3": {"La": 24.3, "Ag": 24.2, "Sn": 31.2}}, "structure": {"cell": {"a": 7.946, "b": 4.827, "c": 8.308}, "sites": [["La", "4c", 0.0005, 0.25, 0.2177], ["Ag", "4c", 0.3088, 0.25, 0.9203], ["Sn", "4c", 0.2205, 0.25, 0.5911]], "relaxed_in": "r²SCAN", "starting_structure": "a calculated one from the Open Quantum Materials Database"}, "ground_state": {"method": "r²SCAN", "program": "our DFT code", "energy_above_hull_meV_per_atom": 16, "magnetic_order": "none"}, "notes_on_the_results": {"notes": ["The remaining notes are on the crystal's structure and ground state.", "The crystal lies 16 meV per atom above another structure of this formula, one built by analogy with a form of PrAgSn, in space group P6_3mc."]}, "run_times": {"this_property": ["Our DFT code, r²SCAN single point with Bader charges (12 atoms, 300 k-points): 26 s on 16 vCPUs (Intel Xeon)."]}}